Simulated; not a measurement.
{"formula": "CaLa2Y2", "space_group": "R-3m", "property": "magnetic moments under pressure", "method": {"name": "r²SCAN, from cells of slightly less and more volume with the shape and atoms relaxed, at 0 K", "program": "dft", "known_error": "In our tests of r²SCAN on three strongly magnetic metals, the net moment's fall with pressure was within 12% of the measured one in two of them, but three times too small in YFe₂, and in 29 crystals whose d ln m/d ln V was 1 or more, another meta-GGA found no magnetic order in half, and typically differed by a factor of two in the rest."}, "notes": ["The remaining notes are on the crystal's structure and ground state.", "r²SCAN can give a metal moments that are too large, or that the real one lacks, and can choose the wrong order."], "structure": {"cell": {"a": 3.732, "c": 46.362}, "sites": [["Ca", "3a", 0, 0, 0], ["La", "6c", 0, 0, 0.4041], ["Y", "6c", 0, 0, 0.1984]], "relaxed_in": "r²SCAN", "starting_structure": "a calculated one from the Alexandria database"}, "values": {"log_moment_slope_with_log_volume": 1.38, "hydrostatic_bulk_modulus_GPa": 26.4}, "ground_state": {"method": "r²SCAN", "program": "dft", "energy_above_hull_meV_per_atom": 27, "magnetic_order": "antiferromagnetic"}, "notes_on_the_results": {"notes": ["With 2% less and more volume (steps of 0.02 in ln V), and the shape and atoms relaxed, in the same magnetic order, the pressure changes by +0.54 and −0.52 GPa, which is a bulk modulus of 26.4 GPa. Each 1% of volume changes a by 0.35% and c by 0.29%.", "The integral of the spin density's size, which is 0.62 μB per atom, changes by −2.72% when squeezed and by +2.78% when stretched, so d ln m/d ln V is 1.38."]}, "run_times": {"this_property": ["r²SCAN relaxation in a fixed cell, 7 runs (5 atoms, 675 k-points, spin-polarised): from 34 s (1 step) to 3.0 min (2 steps) on 16 vCPUs (Intel Xeon), summing to 11 min."]}}